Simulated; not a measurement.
{"formula": "Zr2TiSnO8", "space_group": "P2", "property": "Seebeck coefficient against doping and temperature", "of": {"carriers": "electrons"}, "method": {"name": "Boltzmann equation at a constant relaxation time, on HSE06's bands with spin–orbit coupling, as our own script fitted them to its levels and r²SCAN's", "program": "The DFT code and BoltzTraP2 26.3.1", "known_error": "In our only tests with gaps over 1 eV in r²SCAN, on three oxides and TiCoSb, whose gaps reach 2.2 eV, it fell short of all 14 measured coefficients, typically by a third."}, "notes": ["BoltzTraP2 interpolated the bands from 291 k-points that symmetry leaves distinct, and misses further points near the edges by about 1 meV.", "Each mass is that of one parabolic band with as many electrons and the same conductivity or Seebeck coefficient.", "The values without an axis are for grains of all orientations side by side. In so low a symmetry the axes are the conductivity's principal ones, which are found anew at each doping and temperature.", "While one sign of carrier conducts, the coefficient depends on how the relaxation time changes with energy, and not on its length. The second set of values has scattering in proportion to the density of states, which in doped crystals missed measurements by more, nearly always falling short, and sometimes had the wrong sign.", "Doping only moves the Fermi level in the static crystal's bands, which is crude at 10²¹ per cm³. Phonon drag and polarons are left out, and whether the crystal can be so doped or so heated isn't calculated.", "The remaining notes are on the crystal's structure and ground state.", "In a wide-gap oxide of Ti, V, Nb, Ta, Mo or W, the gap in r²SCAN is typically 0 to 15% below the measured edge of absorption, by our tests."], "caution": "Some of these results are doubtful; see the notes after them.", "structure": {"cell": {"a": 4.824, "b": 5.693, "c": 5.15, "beta": 90.73}, "sites": [["Zr", "1a", 0, 0, 0], ["Zr", "1d", 0.5, 0.1359, 0.5], ["Ti", "1b", 0, 0.6456, 0.5], ["Sn", "1c", 0.5, 0.5064, 0], ["O", "2e", 0.2189, 0.9277, 0.6696], ["O", "2e", 0.2297, 0.7189, 0.1882], ["O", "2e", 0.2558, 0.4471, 0.6658], ["O", "2e", 0.2825, 0.2262, 0.1675]], "relaxed_in": "r²SCAN", "starting_structure": "a calculated one from the Materials Project"}, "values": {"net_doping_per_cm3": [1e+18, 1e+19, 1e+20, 1e+21], "seebeck_coefficient_microvolt_per_K": {"300 K": [-675, -477, -282, -108], "600 K": [-750, -552, -354, -161], "900 K": [-782, -584, -386, -187]}, "seebeck_coefficient_with_scattering_by_density_of_states_microvolt_per_K": {"300 K": [-610, -413, -227, -85], "600 K": [-714, -516, -321, -141], "900 K": [-759, -560, -363, -170]}, "seebeck_coefficient_by_axis_microvolt_per_K": {"best conducting": {"300 K": [-677, -479, -284, -109], "600 K": [-752, -554, -356, -162], "900 K": [-782, -584, -385, -186]}, "second": {"300 K": [-687, -489, -296, -124], "600 K": [-768, -569, -372, -176], "900 K": [-799, -601, -402, -203]}, "third": {"300 K": [-645, -446, -250, -61], "600 K": [-699, -500, -302, -102], "900 K": [-730, -532, -334, -134]}}, "conductivity_over_relaxation_time_1e18_per_ohm_m_s": {"300 K": [0.013, 0.13, 1.3, 12], "600 K": [0.012, 0.12, 1.2, 12], "900 K": [0.011, 0.11, 1.1, 10]}, "conductivity_over_relaxation_time_by_axis_1e18_per_ohm_m_s": {"best conducting": {"300 K": [0.028, 0.28, 2.8, 27], "600 K": [0.026, 0.26, 2.6, 25], "900 K": [0.024, 0.24, 2.4, 23]}, "second": {"300 K": [0.0067, 0.067, 0.67, 7.2], "600 K": [0.007, 0.07, 0.7, 7.1], "900 K": [0.0069, 0.069, 0.69, 6.8]}, "third": {"300 K": [0.0046, 0.046, 0.45, 3.1], "600 K": [0.003, 0.03, 0.29, 2.2], "900 K": [0.0021, 0.021, 0.21, 1.7]}}, "fermi_level_above_the_conduction_band_bottom_eV": {"300 K": [-0.13, -0.07, -0.01, 0.08], "600 K": [-0.33, -0.21, -0.08, 0.06], "900 K": [-0.54, -0.36, -0.18, 0.02]}, "conductivity_mass_in_electron_masses": {"300 K": [2.1, 2.1, 2.2, 2.3], "600 K": [2.3, 2.3, 2.3, 2.4], "900 K": [2.6, 2.6, 2.6, 2.7]}, "seebeck_mass_in_electron_masses": {"300 K": [4.1, 4.1, 4.1, 4.0], "600 K": [3.7, 3.7, 3.6, 3.4], "900 K": [3.1, 3.1, 3.1, 2.9]}, "highest_power_factor_over_relaxation_time_1e10_W_per_m_K2_s": {"300 K": 16, "600 K": 30, "900 K": 36}, "doping_at_that_power_factor_per_cm3": {"300 K": 6e+20, "600 K": 9e+20, "900 K": 1e+21}, "seebeck_coefficient_at_that_power_factor_microvolt_per_K": {"300 K": -145, "600 K": -173, "900 K": -187}, "gap_of_these_bands_eV": 4.61}, "ground_state": {"method": "r²SCAN", "program": "dft", "energy_above_hull_meV_per_atom": 52, "magnetic_order": "none"}, "notes_on_the_results": {"notes": ["The bands are r²SCAN's, corrected by a fit to HSE06's own levels at 45 k-points. Near the edges the fit misses a point that is left out of it by about 6 meV, on average.", "The bands have a gap of 4.61 eV, against a gap of 3.42 eV in r²SCAN with spin–orbit coupling.", "Within 0.3 eV of their bottom, the conduction bands have minima at a point near k = (0.17, 0, −0.4) (2 valleys, in one spin–orbit branch) and at the zone-boundary point k = (0, 0, 0.5) (one valley, in one spin–orbit branch, 0.02 eV higher). Here k is in the reciprocal axes of the conventional cell. Valleys with a barrier of under 15 meV between them count as one. Where the coupling parts the spins, a valley that is named for a point may lie beside it.", "The highest power factor is sought among the dopings of 10¹⁷ to 10²¹ per cm³ that give the coefficient the carriers' own sign, and leave the Fermi level within 0.5 eV of the gap. At 900 K it is still rising at one of those limits."]}, "run_times": {"this_property": ["r²SCAN+SOC single point with band energies, 5 runs (12 atoms, 72 k-points): from 8 s (bands at 14 k-points) to 59 s (bands at 142 k-points) on 16 vCPUs, summing to 2.7 min.", "Gaussian-process model of a hybrid's correction to the bands, 3 runs: 4 s each on 4 vCPUs (AMD EPYC), summing to 12 s.", "HSE06+SOC single point with band energies, 2 runs (12 atoms, 36 k-points, light settings): 50 s (bands at 13 k-points) and 53 s (bands at 18 k-points) on 16 vCPUs (AMD EPYC).", "BoltzTraP2, band interpolation and Boltzmann transport (12 atoms, 24 bands, 291 irreducible k-points): 11 s on 4 vCPUs (AMD EPYC).", "BoltzTraP2, band interpolation and search for valleys (12 atoms, 24 bands, 291 irreducible k-points): 4 s on 4 vCPUs (AMD EPYC).", "Together these used 73 vCPU-minutes."]}}